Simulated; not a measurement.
{"formula": "Ca3In2Ga4", "space_group": "C2/m", "property": "Bader charges", "method": {"name": "r²SCAN, with Bader's analysis of the density", "program": "our DFT code", "known_error": "In our tests on over 100 crystals, our DFT code's and VASP's mean charges of an element differed by 0.01 e in the median, and by about 0.3 e at most, in perchlorates, where our DFT code's match a calculation with all the electrons."}, "notes": ["Sites are numbered by element in the order of the structure's list, and are given only where an element's atoms differ by 0.05 e or more.", "A Bader charge is not an oxidation state: in a salt it's usually smaller, and in an alloy it also counts how the atoms share the space.", "Our own script averages the atoms' charges, and gives any maximum of the density on a bond between two like atoms of a non-metal or metalloid to those atoms.", "Electrons between the atoms, as in an electride, count as an atom's unless the density has a maximum there."], "caution": "The crystal's structure or ground state is in some doubt; see the notes after the results.", "structure": {"cell": {"a": 11.184, "b": 4.496, "c": 8.947, "beta": 107.75}, "sites": [["Ca", "2a", 0, 0, 0], ["Ca", "4i", 0.3636, 0, 0.3143], ["In", "4i", 0.3431, 0, 0.6859], ["Ga", "4i", 0.0906, 0, 0.4369], ["Ga", "4i", 0.2861, 0, 0.9601]], "relaxed_in": "r²SCAN", "starting_structure": "a calculated one from the Alexandria database"}, "values": {"mean_charges_e": {"Ca": 1.36, "In": -0.5, "Ga": -0.77}, "charges_of_unlike_sites_e": {"Ga1": -0.7, "Ga2": -0.85}, "mean_basin_volumes_Å3": {"Ca": 15.1, "In": 29.6, "Ga": 27.4}}, "ground_state": {"method": "r²SCAN", "program": "our DFT code", "energy_above_hull_meV_per_atom": 69, "magnetic_order": "none"}, "notes_on_the_results": {"notes": ["The remaining notes are on the crystal's structure and ground state.", "Another structure of this formula, one from the Materials Project in space group P3m1, lies 34 meV per atom below the crystal."]}, "run_times": {"this_property": ["Our DFT code, r²SCAN single point with Bader charges (9 atoms, 480 k-points): 14 s on 16 vCPUs (AMD EPYC)."]}}